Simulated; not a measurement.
{"formula": "Rb6HgO4", "space_group": "P6_3mc", "property": "relaxed structure and formation energy", "method": {"name": "r²SCAN", "program": "dft", "known_error": "On oxides and halides in our tests, it missed measured formation enthalpies by 0.07 eV per atom and volumes by 1% on average. Its competing phases and elements may have used any of our builds. Put on one zero, their energies agreed within 0.13 meV per atom in nine of ten, but about one magnetic run in fifty ended in another state."}, "notes": ["A learned potential took the relaxation's first steps, and DFT finished it. No distortion of lower symmetry was looked for, except any that an order of spins or orbitals brings, so the crystal may be unstable against one.", "The values with spin–orbit coupling rest on a further run, with no atom moved. All the others leave it out.", "The hull is built from a list of measured and predicted phases of these elements, in the same method. Most of those were relaxed by a learned potential and then loosely by DFT, which in a few left the potential's cell as it was.", "A label such as Rb1 counts that element's sites, in the structure's order.", "The formation energy is relative to bcc Rb, solid Hg and O₂ molecules.", "Our list of phases has no other structure of this formula, so none was compared.", "The gap in r²SCAN is typically 20 to 30% too narrow, by our tests."], "values": {"formation_energy_eV_per_atom": -1.054, "energy_above_hull_meV_per_atom": 49, "cohesive_energy_eV_per_atom": 2.54, "band_gap_eV": 1.59, "gap_is_direct": false, "least_direct_gap_eV": 1.65, "density_g_per_cm3": 5.13, "volume_Å3_per_atom": 22.86, "magnetic_order": "none", "formation_energy_with_spin_orbit_eV_per_atom": -1.056, "band_gap_with_spin_orbit_eV": 1.56, "least_direct_gap_with_spin_orbit_eV": 1.6, "dimensions_of_bonding": 3, "is_polar": true, "nearest_neighbours_Å": {"Hg–O": 2.27, "Rb–O": 2.78}, "neighbours": {"Rb1": "4 O (1 at 2.78, 2 at 2.87 and 1 at 3.02 Å) [RbO₄, with angles of 81, 103, 110 and 135°]", "Rb2": "5 O (1 at 2.82, 2 at 2.87 and 2 at 3.27 Å) [1 more O at 3.58 Å]", "Hg": "4 O (1 at 2.27 and 3 at 2.36 Å) [HgO₄ tetrahedron]", "O1": "1 Hg at 2.27 Å and 6 Rb (3 at 2.82 and 3 at 3.02 Å)", "O2": "1 Hg at 2.36 Å and 7 Rb (1 at 2.78, 4 at 2.87 and 2 at 3.27 Å)"}, "shortest_distances_of_other_pairs_Å": {"Rb–Rb": 3.33, "Rb–Hg": 3.33}, "lowest_mixture_of_other_formulas": [{"formula": "Rb2O", "space_group": "Fm-3m", "share_of_atoms": 0.545, "formation_energy_eV_per_atom": -1.059, "structure_is_from": "the Materials Project"}, {"formula": "Rb2HgO2", "space_group": "I4/mmm", "share_of_atoms": 0.455, "formation_energy_eV_per_atom": -1.155, "structure_is_from": "the Materials Project"}], "energy_above_that_mixture_meV_per_atom": 49}, "structure": {"cell": {"a": 9.154, "c": 6.929}, "sites": [["Rb", "6c", 0.1444, 0.8556, 0], ["Rb", "6c", 0.4619, 0.5381, 0.3372], ["Hg", "2b", "1/3", "2/3", 0.7271], ["O", "2b", "1/3", "2/3", 0.0549], ["O", "6c", 0.193, 0.807, 0.6138]], "relaxed_in": "r²SCAN", "before_relaxation": {"source": "a guess, made by putting other elements into a known structure and scaling its cell", "space_group": "P6_3mc", "cell": {"a": 9.088, "c": 6.931}, "sites": [["Rb", "6c", 0.1433, 0.8567, 0], ["Rb", "6c", 0.4625, 0.5375, 0.3313], ["Hg", "2b", "1/3", "2/3", 0.7233], ["O", "2b", "1/3", "2/3", 0.0444], ["O", "6c", 0.1964, 0.8036, 0.6165]]}}, "notes_on_the_results": {"notes": ["No moments survive from a start with parallel spins.", "The band gap is indirect, from A to Γ. The least direct gap lies at Γ."]}, "run_times": {"relaxation_and_ground_state": ["The learned potential PET-MAD, first guess at the structure, which DFT may not use (22 atoms): 8 s on 4 vCPUs (AMD EPYC).", "r²SCAN single point, 3 runs (22 atoms): from 28 s (3×3×3 k-mesh) to 53 s (36 k-points, spin-polarised) on 4 vCPUs (Intel Xeon), summing to 2.2 min.", "r²SCAN relaxation (22 atoms, 36 k-points, 4 steps): 14 s on 16 vCPUs (Intel Xeon).", "r²SCAN single point with band energies (22 atoms, 36 k-points, bands at 40 k-points): 26 s on 16 vCPUs (Intel Xeon).", "r²SCAN single point with band energies (22 atoms, 36 k-points, bands at 10 k-points): 49 s on 4 vCPUs (Intel Xeon).", "r²SCAN+SOC single point with band energies (22 atoms, 3×3×3 k-mesh, bands at 10 k-points): 29 s on 16 vCPUs (Intel Xeon).", "Together these used 31 vCPU-minutes."]}}